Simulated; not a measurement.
{"formula": "Ti5Mn4In", "space_group": "P4/mmm", "property": "relaxed structure and formation energy", "method": {"name": "r²SCAN", "program": "dft", "known_error": "On magnetic metals in our tests, it missed measured formation enthalpies by 0.08 eV per atom and volumes by 2% on average. Its competing phases and elements may have used any of our builds. Put on one zero, their energies agreed within 0.13 meV per atom in nine of ten, but about one magnetic run in fifty ended in another state."}, "notes": ["A learned potential took the relaxation's first steps, and DFT finished it. No distortion of lower symmetry was looked for, except any that an order of spins or orbitals brings, so the crystal may be unstable against one.", "In our tests the cohesive energies of 22 transition metals missed by 0.4 eV per atom on average, and a compound carries its elements' errors in proportion.", "The states at the Fermi level are averaged over about 0.1 eV.", "A label such as Ti1 counts that element's sites, in the structure's order.", "Our list of phases has no other structure of this formula, so none was compared.", "r²SCAN can give a metal moments that are too large, or that the real one lacks, and can choose the wrong order."], "caution": "Some of these results are doubtful; see the notes after them.", "structure": {"cell": {"a": 3.052, "c": 15.793}, "sites": [["Ti", "1a", 0, 0, 0], ["Ti", "2g", 0, 0, 0.1944], ["Ti", "2g", 0, 0, 0.3722], ["Mn", "2h", 0.5, 0.5, 0.0945], ["Mn", "2h", 0.5, 0.5, 0.2889], ["In", "1d", 0.5, 0.5, 0.5]], "relaxed_in": "r²SCAN", "before_relaxation": {"source": "a calculated one from the Open Quantum Materials Database", "space_group": "P4/mmm", "cell": {"a": 3.019, "c": 15.713}, "sites": [["Ti", "1a", 0, 0, 0], ["Ti", "2g", 0, 0, 0.1872], ["Ti", "2g", 0, 0, 0.3674], ["Mn", "2h", 0.5, 0.5, 0.0936], ["Mn", "2h", 0.5, 0.5, 0.2856], ["In", "1d", 0.5, 0.5, 0.5]]}}, "values": {"formation_energy_eV_per_atom": -0.151, "energy_above_hull_meV_per_atom": 28, "cohesive_energy_eV_per_atom": 4.02, "band_gap_eV": 0.0, "states_at_fermi_level_per_eV_per_atom": 0.61, "unenhanced_sommerfeld_coefficient_mJ_per_K2_per_mol_of_atoms": 1.43, "density_g_per_cm3": 6.48, "volume_Å3_per_atom": 14.71, "magnetic_order": "ferrimagnetic", "kind_of_order_is_decided_in_this_method": false, "net_moment_μB_per_formula_unit": 2.11, "dimensions_of_bonding": 3, "is_polar": false, "nearest_neighbours_Å": {"Ti–Mn": 2.53, "Ti–In": 2.95}, "neighbours": {"Ti1": "8 Mn at 2.62 Å and 6 Ti (4 at 3.05 and 2 at 3.07 Å)", "Ti2": "8 Mn (4 at 2.62 and 4 at 2.67 Å) and 6 Ti (1 at 2.81, 4 at 3.05 and 1 at 3.07 Å)", "Ti3": "4 Mn at 2.53 Å, 5 Ti (1 at 2.81 and 4 at 3.05 Å) and 4 In at 2.95 Å", "Mn1": "8 Ti (4 at 2.62 and 4 at 2.67 Å) and 6 Mn (1 at 2.98, 4 at 3.05 and 1 at 3.07 Å)", "Mn2": "8 Ti (4 at 2.53 and 4 at 2.62 Å) and 5 Mn (4 at 3.05 and 1 at 3.07 Å)", "In": "8 Ti at 2.95 Å and 4 In at 3.05 Å"}, "shortest_distances_of_other_pairs_Å": {"Mn–In": 3.33}, "lowest_mixture_of_other_formulas": [{"formula": "TiMn", "space_group": "Pm-3m", "share_of_atoms": 0.6, "formation_energy_eV_per_atom": -0.124, "structure_is_by_analogy": true}, {"formula": "Ti2MnIn", "space_group": "F-43m", "share_of_atoms": 0.4, "formation_energy_eV_per_atom": -0.263, "structure_is_from": "the Materials Project"}], "energy_above_that_mixture_meV_per_atom": 28}, "notes_on_the_results": {"notes": ["The hull is built from a list of measured and predicted phases of these elements, in the same method. Most of those were relaxed by a learned potential and then loosely by DFT, which in a few left the potential's cell as it was. Where a further search of such a phase's structure and magnetic order ended lower and lowers the hull, that result counts.", "The formation energy is relative to ω-Ti (lower in r²SCAN than its usual form), antiferromagnetic δ-Mn (lower in r²SCAN than its usual form) and tetragonal In.", "The relaxed crystal is itself among the listed phases, one from OQMD.", "The magnetic order is undecided, since the lowest states are too close to rank with confidence."]}, "run_times": {"relaxation_and_ground_state": ["The learned potential PET-OMat, first guess at the structure, which DFT may not use (10 atoms): 7 s on 4 vCPUs (Intel Xeon).", "r²SCAN single point, 11 runs (10 atoms, spin-polarised): from 13 s (64 k-points) to 5.1 min (324 k-points, light settings) on 4 vCPUs, summing to 27 min.", "r²SCAN single point, 13 runs (20 atoms, spin-polarised, light settings): from 22 s to 98 s (both of those: 200 k-points) on 16 vCPUs, summing to 11 min.", "r²SCAN single point, 4 runs (20 atoms, 200 k-points, spin-polarised, light settings): 14 to 19 s each on one H100 GPU, summing to 65 s.", "r²SCAN relaxation, 2 runs (10 atoms, spin-polarised): 21 s (288 k-points, 8 steps) and 36 s (256 k-points, 13 steps) on 16 vCPUs.", "r²SCAN relaxation (10 atoms, 288 k-points, 6 steps): 15 s on 4 vCPUs (Intel Xeon 6975P-C).", "r²SCAN single point, 11 runs: from 10 s (10 atoms, 324 k-points, light settings) to 81 s (20 atoms, 288 k-points, spin-polarised) on 4 vCPUs, summing to 5.3 min.", "r²SCAN single point, 5 runs (20 atoms, spin-polarised, light settings): from 9 s (162 k-points) to 1.8 min (200 k-points) on 16 vCPUs, summing to 3.4 min.", "r²SCAN relaxation (20 atoms, 140 k-points, spin-polarised, 9 steps): 18 min on 4 vCPUs (AMD EPYC 9R45).", "r²SCAN single point with band energies (10 atoms, 576 k-points, bands at 162 k-points, spin-polarised): 47 s on 4 vCPUs (AMD EPYC 9R45).", "Together these used 7.5 vCPU-hours and 65 s of an H100."]}}